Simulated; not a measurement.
{"formula": "BiGaHfO5", "space_group": "C2/c", "property": "electronic permittivity and Born charges", "method": {"name": "HSE06 perturbation theory, with the ions held, on the structure from r²SCAN", "program": "dft", "known_error": "In our tests of HSE06 on 19 crystals without moments, the electronic permittivity was typically 2% from the measured one, and at worst 35% too low."}, "notes": ["The indices and the reflectance, at normal incidence, hold well below the gap and above the vibrations, and the polarisability is by Clausius and Mossotti's relation. A single permittivity is a mean over directions, and the single index and the reflectance follow from the mean electronic permittivity. The principal indices are listed lowest first, and the birefringence is their spread.", "Tensors have x along a and y in the plane of a and b, and a Born tensor is that of the atom at its site's listed position, with a row for each direction of the field. An element's sites are numbered in the structure's order.", "The values leave out spin–orbit coupling.", "The remaining notes are on the crystal's structure and ground state.", "With spin–orbit coupling a gap in r²SCAN is usually too narrow, so it needn't be nearer the real one than the gap without."], "caution": "Some of these results are doubtful; see the notes after them.", "values": {"electronic_permittivity": 4.61, "refractive_index": 2.15, "principal_refractive_indices": [2.059, 2.181, 2.196], "birefringence": 0.137, "reflectance_below_the_gap": 0.133, "electronic_polarisability_Å3_per_formula_unit": 14.2, "electronic_permittivity_tensor": [[4.54, 0, 0.29], [0, 4.76, 0], [0.29, 0, 4.52]], "born_charges_e": [{"site": "Bi", "mean": 4.88, "tensor": [[4.5, 0, 1.26], [0, 5.7, 0], [1.31, 0, 4.43]]}, {"site": "Ga", "mean": 3.01, "tensor": [[2.97, 0, -0.27], [0, 3.36, 0], [-0.39, 0, 2.71]]}, {"site": "Hf", "mean": 5.41, "tensor": [[5.86, -0.74, 0.1], [-1.03, 5.18, 0.89], [0.3, 0.73, 5.21]]}, {"site": "O1", "mean": -2.88, "tensor": [[-1.57, 0, 0.85], [0, -3.58, 0], [0.97, 0, -3.48]]}, {"site": "O2", "mean": -2.65, "tensor": [[-2.79, 0.14, -0.34], [0.11, -2.75, -0.31], [-0.34, -0.16, -2.42]]}, {"site": "O3", "mean": -2.56, "tensor": [[-3.09, -0.32, -0.64], [-0.19, -2.58, 0.19], [-0.76, 0.14, -2.01]]}]}, "structure": {"cell": {"a": 6.813, "b": 9.294, "c": 7.462, "beta": 113.07}, "sites": [["Bi", "4e", 0, 0.3276, 0.25], ["Ga", "4e", 0, 0.678, 0.25], ["Hf", "4a", 0, 0, 0], ["O", "4e", 0, 0.0882, 0.25], ["O", "8f", 0.1156, 0.2067, 0.6142], ["O", "8f", 0.1847, 0.4446, 0.9284]], "relaxed_in": "r²SCAN", "starting_structure": "a calculated one from the Alexandria database"}, "ground_state": {"method": "r²SCAN", "program": "dft", "energy_above_hull_meV_per_atom": 80, "magnetic_order": "none"}, "notes_on_the_results": {"notes": ["The structure's stability wasn't tested in HSE06. In r²SCAN a vibration at Γ is imaginary, at 109i cm⁻¹.", "The remaining notes are on the crystal's structure and ground state.", "Without spin–orbit coupling, a wide gap in r²SCAN of an oxide of Bi is typically within about 10% of the measured edge of absorption."]}, "run_times": {"this_property": ["HSE06 single point (16 atoms, 3×3×3 k-mesh): 31 s on 16 vCPUs (Intel Xeon).", "HSE06 DFPT permittivity and Born charges with their ground state (16 atoms, 3×3×3 k-mesh, further k-points of its own for the field's response): 2.8 min on 16 vCPUs (Intel Xeon).", "Together these used 53 vCPU-minutes."]}}